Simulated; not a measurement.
{"formula": "Ba2InBiP", "space_group": "P2_1/m", "property": "plasma frequency and Fermi velocity", "method": {"name": "r²SCAN+rVV10", "program": "The DFT code and BoltzTraP2 26.3.1", "known_error": "In our tests on 28 metals, its plasma frequencies missed the measured ones by 13% in the median and were mostly too high, most of all in the magnets Fe and FeSn, at 1.7 and 2.6 times the measured."}, "notes": ["BoltzTraP2 interpolated the bands from 413 irreducible k-points. The sums over the Fermi surface are at 300 K, without spin–orbit coupling. The plasma frequency is Drude's, unscreened. All electrons are taken to have one mean free path λ, which isn't calculated. Correlations that make electrons heavier are left out."], "values": {"plasma_frequency_eV": 2.02, "rms_fermi_velocity_1e5_m_per_s": 3.43, "resistivity_times_mean_free_path_1e-16_ohm_m2": 43.3, "lowest_plasma_frequency_eV": 0.58, "highest_plasma_frequency_eV": 2.96, "resistivity_times_mean_free_path_along_best_axis_1e-16_ohm_m2": 20.4, "resistivity_times_mean_free_path_along_worst_axis_1e-16_ohm_m2": 419}, "structure": {"cell": {"a": 7.971, "b": 4.703, "c": 10.47, "beta": 107.73}, "sites": [["Ba", "2e", 0.2094, 0.25, 0.389], ["Ba", "2e", 0.2253, 0.25, 0.9779], ["In", "2e", 0.5086, 0.25, 0.7754], ["Bi", "2e", 0.7119, 0.25, 0.3186], ["P", "2e", 0.833, 0.25, 0.8192]], "relaxed_in": "r²SCAN+rVV10", "starting_structure": "a calculated one from the Alexandria database"}, "ground_state": {"method": "r²SCAN+rVV10", "program": "dft", "energy_above_hull_meV_per_atom": 83, "magnetic_order": "none"}, "notes_on_the_results": {"notes": ["The plasma frequency is 2.96 eV along b, 1.76 at 2° from a and 0.58 at 2° from the normal to the ab plane, with a root mean square of 2.02. On their own k-mesh, these sums have 0.49 states per eV and atom at the Fermi level.", "The resistivity times λ is 20.4 × 10⁻¹⁶ Ω m² along b, 56.3 at 2° from a and 419 at 2° from the normal to the ab plane, with a harmonic mean of 43.3."]}, "run_times": {"this_property": ["r²SCAN+rVV10 single point with band energies, 5 runs (10 atoms, 120 k-points): from 12 s (bands at 63 k-points) to 33 s (bands at 320 k-points) on 16 vCPUs (AMD EPYC), summing to 2.0 min.", "BoltzTraP2, band interpolation and Boltzmann transport, 3 runs (10 atoms, 3 bands): from 2 s (63 irreducible k-points) to 3 s (413 irreducible k-points) on 4 vCPUs (AMD EPYC), summing to 8 s.", "Together these used 33 vCPU-minutes."]}}